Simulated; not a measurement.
{"formula": "CdIBr", "space_group": "P3m1", "property": "refractive index and optical absorption", "method": {"name": "r²SCAN+rVV10 by independent particles, moved to HSE06's gap, without excitons, local fields, phonons or spin–orbit coupling", "program": "dft", "known_error": "In our tests on 54 crystals with direct gaps over 1.2 eV, it missed the refractive index measured below the gap by 3% on average, while Abbe numbers were about a quarter too high, and absorption near the edge was often only half the measured."}, "notes": ["Local fields would lower the index and the absorption most for light polarised perpendicular to its layers. In our tests on four layered semiconductors, that index less the one within the layers was 0.2 to 0.6 too high, so a large birefringence may be half the real one, and a small one many times too small or of the wrong sign. If p, d or f levels of I form a band edge, spin–orbit coupling mixes them, which can shrink the spread between polarisations.", "The onsets share the error of HSE06's gap. In our tests on 31 oxides and halides of Zn, Cd, Ga, In, Ge, Sn or Sb, HSE06's gap was nearly always narrower than the measured one, by 0.55 eV on average.", "The remaining notes are on the crystal's structure and ground state.", "The gap of a halide in r²SCAN+rVV10 is typically 25 to 35% too narrow, by our tests.", "With spin–orbit coupling a gap in r²SCAN+rVV10 is usually too narrow, so it needn't be nearer the real one than the gap without."], "caution": "Some of these results are doubtful; see the notes after them.", "structure": {"cell": {"a": 4.128, "c": 6.564}, "sites": [["Cd", "1a", 0, 0, 0], ["I", "1b", "1/3", "2/3", 0.2672], ["Br", "1c", "2/3", "1/3", 0.7687]], "relaxed_in": "r²SCAN+rVV10", "starting_structure": "a calculated one from the Alexandria database"}, "values": {"refractive_index_at_long_wavelengths": 2.14, "electronic_permittivity": 4.56, "refractive_index_at_589_nm": 2.22, "refractive_index_at_589_nm_by_polarisation": {"across c": 2.24, "along c": 2.19}, "birefringence_at_long_wavelengths": 0.042, "birefringence_at_589_nm": 0.049, "abbe_number": 18, "onset_of_direct_absorption_at_1_per_μm_eV": 3.41, "onset_above_band_gap_eV": 0.23, "onset_of_direct_absorption_at_10_per_μm_eV": 4.12, "direct_absorption_at_589_nm_per_μm": 0, "efficiency_of_an_ideal_solar_cell_0.5_μm_thick_by_direct_absorption_percent": 1.7}, "ground_state": {"method": "r²SCAN+rVV10", "program": "dft", "energy_above_hull_meV_per_atom": 16, "magnetic_order": "none"}, "notes_on_the_results": {"notes": ["Every transition is moved up by 0.51 eV, which makes the least direct gap 3.23 eV, as in HSE06. The band gap in HSE06 is 3.18 eV, and without phonons nothing is absorbed between the two.", "The transition across r²SCAN+rVV10's least direct gap, at Γ, is allowed: its Kane energy 2|p|²/m is 1.84 eV, as a mean over polarisations (2.8 across c and 0.00 along c). That is summed over the 2 transitions within about 0.03 eV of the lowest.", "Some polarisation reaches 1 per μm at 3.31 eV, and at 3.75 eV all of them do, a spread of 0.44 eV. By axis, it is first reached at 3.31 eV across c and 3.75 eV along c.", "Up to 10 eV, the mean ε₂, smoothed by 0.1 eV, has peaks of 3.6 at 4.9 eV, 6.9 at 6.0 eV, 8.2 at 6.8 eV and 6.2 at 8.8 eV.", "Sunlight (AM1.5G) offers 1.1 mA/cm² above the band gap of 3.18 eV, of which a film 500 nm thick on a mirror, with no reflection at its front, absorbs 0.6. With only the radiative loss of a perfect absorber with that gap, a film's efficiency would be 1.7%.", "Spin–orbit coupling, which is left out, narrows the least direct gap by 0.38 eV, and may move the onsets by as much. A solar cell's efficiency could be far from this one.", "The remaining notes are on the crystal's structure and ground state.", "Another structure of this formula, one from Alexandria in space group P2_1/m, lies 8 meV per atom below the crystal."]}, "run_times": {"this_property": ["HSE06 single point with band energies (3 atoms, 144 k-points, bands at 2 k-points): 15 s on 16 vCPUs (Intel Xeon).", "r²SCAN+rVV10 single point with independent-particle optics (3 atoms, 240 k-points, 40 bands, k·p interpolation between the k-points): 11 s on 4 vCPUs (AMD EPYC).", "r²SCAN+rVV10 single point with independent-particle optics (3 atoms, 240 k-points, 1 k-point for the optics, 8 empty bands): 7 s on 4 vCPUs (AMD EPYC).", "Together these used 5.2 vCPU-minutes."]}}